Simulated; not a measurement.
{"formula": "NiB4O7", "space_group": "P6_522", "property": "refractive index and optical absorption", "method": {"name": "r²SCAN+U by independent particles, moved to HSE06's gap, without excitons, local fields, phonons or spin–orbit coupling", "program": "dft", "known_error": "We have no test on magnets, and in our tests on 54 other crystals with direct gaps over 1.2 eV, it missed the refractive index measured below the gap by 3% on average."}, "notes": ["In a magnet one shift for all transitions is crude, and those within an ion's own shell, which colour many such crystals, are missing.", "The onsets share the error of HSE06's gap. In our tests on 44 magnetic insulators of 3d metals, HSE06 missed the measured gap, mostly an edge of absorption, by 0.7 eV on average, and was usually too wide.", "The remaining notes are on the crystal's structure and ground state.", "In our tests on oxides of divalent Mn or Ni, the gap in r²SCAN with a U was mostly too narrow, by up to 1.8 eV.", "r²SCAN+U can choose the wrong magnetic order, or give one to a crystal that really has none."], "caution": "Some of these results are doubtful; see the notes after them.", "values": {"refractive_index_at_long_wavelengths": 1.74, "electronic_permittivity": 3.02, "refractive_index_at_589_nm": 1.75, "refractive_index_at_589_nm_by_polarisation": {"across c": 1.76, "along c": 1.74}, "birefringence_at_long_wavelengths": 0.02, "birefringence_at_589_nm": 0.022, "abbe_number": 78, "onset_of_direct_absorption_at_1_per_μm_eV": 5.48, "onset_above_band_gap_eV": 0.38, "onset_of_direct_absorption_at_10_per_μm_eV": 6.1, "direct_absorption_at_589_nm_per_μm": 0, "efficiency_of_an_ideal_solar_cell_0.5_μm_thick_by_direct_absorption_percent": 0.0}, "structure": {"cell": {"a": 4.259, "c": 34.901}, "sites": [["Ni", "6b", 0.0863, 0.1726, 0.75], ["B", "12c", 0.2024, 0.5209, 0.2129], ["B", "12c", 0.2064, 0.5185, 0.4774], ["O", "6b", 0.6467, 0.2934, 0.75], ["O", "12c", 0.0183, 0.2113, 0.0407], ["O", "12c", 0.1663, 0.5629, 0.7118], ["O", "12c", 0.1859, 0.5565, 0.9831]], "relaxed_in": "r²SCAN+U (U = 2.4 eV on Ni)", "starting_structure": "a calculated one from the Open Quantum Materials Database"}, "ground_state": {"method": "r²SCAN+U", "program": "dft", "energy_above_hull_meV_per_atom": 0, "magnetic_order": "antiferromagnetic"}, "notes_on_the_results": {"notes": ["Every transition is moved up by 1.30 eV, which makes the least direct gap 5.10 eV, as in HSE06. That is also its band gap.", "The transition across r²SCAN+U's least direct gap is weak: its Kane energy 2|p|²/m is 0.03 eV, as a mean over polarisations (0.04 across c and 0.00 along c). Several states lie at each end, and the Kane energy is summed over those at one end. The first transition at that point whose mean Kane energy is 1 eV or more lies 2.77 eV higher.", "Direct absorption that is under 1 per μm, but can still matter in a thick piece, begins at the least direct gap of 5.10 eV.", "Some polarisation reaches 1 per μm at 5.10 eV, and at 5.50 eV all of them do, a spread of 0.40 eV. By axis, it is first reached at 5.13 eV across c and 5.50 eV along c. In between, the strongest absorption falls back to 0.69 per μm, at 5.46 eV.", "Up to 12 eV, the mean ε₂, smoothed by 0.1 eV, has peaks of 0.61 at 6.2 eV and 0.73 at 7.7 eV.", "The order of its spins splits polarisations that the given structure makes alike, so the spread of the onsets is unsure, and the birefringence may owe something to that order."]}, "run_times": {"this_property": ["HSE06 single point with band energies (144 atoms, 8 k-points, bands at 3 k-points, spin-polarised): 11 min on 32 vCPUs (Intel Xeon).", "r²SCAN+U single point with independent-particle optics (144 atoms, 100 k-points, 791 bands, k·p interpolation between the k-points, spin-polarised): 23 min on 32 vCPUs (Intel Xeon).", "r²SCAN+U single point with independent-particle optics (144 atoms, 100 k-points, 1 k-point for the optics, 259 empty bands, spin-polarised): 1.9 h on 32 vCPUs (Intel Xeon).", "Together these used 80 vCPU-hours."]}}